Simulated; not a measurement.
{"formula": "Ta5MnFe4", "space_group": "P4/mmm", "property": "magnetic ground state among collinear orders", "method": {"name": "r²SCAN", "program": "dft", "known_error": "On metals of V to Ni other than oxides and halides in our tests, it told rightly whether a magnet has a net moment or is an antiferromagnet in 82 of 96, made strong magnets' net moments 14% too large on average, and gave moments to 13 of 22 that have no magnetic order. Its competing phases and elements may have used any of our builds. Put on one zero, their energies agreed within 0.13 meV per atom in nine of ten, but about one magnetic run in fifty ended in another state."}, "notes": ["The moments are spins alone, and a site's is that within a sphere whose radius is about 0.4 of its atom's shortest bond.", "A label such as Ta1 counts that element's sites, in the structure's order.", "The values with spin–orbit coupling rest on a further run, with no atom moved and the spins started along c. All the others leave it out.", "The polarisation is averaged over about 0.1 eV.", "Moments that are too large can reverse the polarisation's sign, as they do in iron.", "r²SCAN puts the magnetic metals Cr, Fe and Co too low in energy beside many of their compounds, so one that has been made can seem unstable, most of all where that element is among its competing phases.", "In our tests r²SCAN made most magnetic metals' net moments too large, a few by over half. A weak moment can be several times too large, and even a large one may not be real."], "caution": "Some of these results are doubtful; see the notes after them.", "values": {"magnetic_order": "ferromagnetic", "kind_of_order_is_decided_in_this_method": true, "net_moment_μB_per_formula_unit": 3.85, "magnetisation_T": 0.31, "site_moments_μB": {"Ta1": -0.31, "Ta2": -0.29, "Ta3": -0.13, "Mn": -0.11, "Fe1": 1.61, "Fe2": 1.54}, "spin_polarisation_at_fermi_level_percent": 67, "with_spin_orbit": {"sizes_of_spin_moments_μB": {"Ta": {"from": 0.13, "to": 0.31}, "Fe": 1.6}, "net_spin_moment_μB_per_formula_unit": 3.98}, "without_it_on_the_same_k_points": {"sizes_of_spin_moments_μB": {"Ta": {"from": 0.13, "to": 0.32}, "Fe": 1.59}, "net_spin_moment_μB_per_formula_unit": 3.93}, "list_of_orders": [{"order": "parallel spins", "energy_meV_per_magnetic_atom": 0}, {"order": "spins opposed in none of the Fe1–Fe1 pairs at 3.05 Å, none at 3.08 Å, none of the Fe1–Fe2 pairs at 3.08 Å and all of the Fe2–Fe2 pairs at 6.07 Å", "energy_meV_per_magnetic_atom": 8.1}, {"order": "spins opposed in none of the Fe1–Fe1 pairs at 3.05 Å, all at 3.08 Å, none of the Fe1–Fe2 pairs at 3.08 Å and none of the Fe2–Fe2 pairs at 6.07 Å", "energy_meV_per_magnetic_atom": 11.8}, {"order": "spins opposed in all of the Fe1–Fe1 pairs at 3.05 Å, none at 3.08 Å, none of the Fe1–Fe2 pairs at 3.08 Å and none of the Fe2–Fe2 pairs at 6.07 Å", "energy_meV_per_magnetic_atom": 82}]}, "structure": {"cell": {"a": 3.056, "c": 15.31}, "sites": [["Ta", "1a", 0, 0, 0], ["Ta", "2g", 0, 0, 0.2005], ["Ta", "2g", 0, 0, 0.4009], ["Mn", "1d", 0.5, 0.5, 0.5], ["Fe", "2h", 0.5, 0.5, 0.1004], ["Fe", "2h", 0.5, 0.5, 0.3016]], "relaxed_in": "r²SCAN", "starting_structure": "a calculated one from the Alexandria database"}, "ground_state": {"method": "r²SCAN", "program": "dft", "energy_above_hull_meV_per_atom": 38}, "notes_on_the_results": {"notes": ["By their coarse meshes of k-points, the list's energies can be several meV off.", "The opposed moments on Ta are too small to count in the order's name, and over 0.5 μB they would make it ferrimagnetic.", "This is the lowest state found from 33 collinear starts. The list's distances and energies, per Fe, are from rougher runs with fewer k-points, on the structure relaxed from parallel spins. With the two compared states relaxed and with the full k-points, the best other state (spins opposed in none of the Fe1–Fe1 pairs at 3.05 Å, all at 3.08 Å, none of Fe1–Fe2 at 3.08 Å and none of Fe2–Fe2 at 6.07 Å) lies 6.9 meV per Fe higher. The list leaves out further states, from +27 up."]}}